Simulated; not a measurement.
{"formula": "In2Te5", "space_group": "Cc", "property": "a calculation that gave no result", "of": {"calculation": "the electrons' response", "settings": {"functional": "hse06"}}, "method": {"name": "the electrons' response in HSE06, for the crystal as relaxed in r²SCAN+rVV10", "program": "dft"}, "notes": ["The remaining notes are on the crystal's structure and ground state.", "Without spin–orbit coupling, a narrow gap in r²SCAN+rVV10 of a compound of Sb, Te, Hg or Tl can be too wide as well as too narrow."], "structure": {"cell": {"a": 4.338, "b": 16.612, "c": 13.643, "beta": 91.4}, "sites": [["In", "4a", 0, 0.0025, 0], ["In", "4a", 0.0141, 0.3848, 0.1695], ["Te", "4a", 0.0149, 0.0099, 0.7114], ["Te", "4a", 0.0264, 0.3064, 0.5896], ["Te", "4a", 0.4625, 0.3408, 0.4364], ["Te", "4a", 0.4863, 0.2699, 0.7405], ["Te", "4a", 0.4949, 0.1026, 0.4582]], "relaxed_in": "r²SCAN+rVV10", "starting_structure": "a calculated one from the Materials Project"}, "ground_state": {"method": "r²SCAN+rVV10", "program": "dft", "energy_above_hull_meV_per_atom": 0, "magnetic_order": "none"}, "notes_on_the_results": {"notes": ["It was stopped before it finished."]}, "run_times": {"this_calculation": ["HSE06 single point (14 atoms, 20 k-points): 4.9 min on 16 vCPUs (AMD EPYC).", "HSE06 DFPT permittivity and Born charges with their ground state, unfinished (14 atoms, 20 k-points): 5.0 h on 16 vCPUs (AMD EPYC).", "Together these used 81 vCPU-hours."]}}